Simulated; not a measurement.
{"formula": "Sr2GeSe4", "space_group": "Ama2", "property": "large polarons", "method": {"name": "r²SCAN+rVV10, by Fröhlich's model and Feynman's solution of it, from the band masses, the Born charges and the vibrations at Γ, with the response to a field in r²SCAN", "program": "dft", "known_error": "In our tests on six simple semiconductors and halides, the electrons' coupling lay within 20% of the value that follows from measurements in five (listed by Devreese, arXiv:cond-mat/0004497) and was half of it in CuCl (whose measured phonon we took from memory), and holes, edges of d or f bands and compounds of Pb, Bi or Po weren't tested."}, "notes": ["Spin–orbit coupling is left out. Where the edge is made of the p, d or f levels of Se, it can change a mass severalfold, and the other values change with the mass.", "Masses are in electron masses, at the polar phonons' energy from each band edge, and α is the Fröhlich coupling. The model leaves out short-range forces, which can trap a carrier whatever its α.", "Here k is in the reciprocal vectors of the cell that is given.", "The remaining notes are on the crystal's structure and ground state.", "The gap in r²SCAN+rVV10 is typically 20 to 30% too narrow, by our tests."], "caution": "Some of these results are doubtful; see the notes after them.", "values": {"electron_frohlich_coupling": 1.64, "electron_polaron_binding_meV": 33, "electron_polaron_mass_m_e": 0.6, "hole_frohlich_coupling": null, "hole_polaron_binding_meV": null, "hole_polaron_mass_m_e": null, "mean_longitudinal_polar_phonon_meV": 20}, "structure": {"cell": {"a": 10.277, "b": 10.537, "c": 7.426}, "sites": [["Sr", "4a", 0, 0, 0], ["Sr", "4b", 0.25, 0.1921, 0.4456], ["Ge", "4b", 0.25, 0.2749, 0.9635], ["Se", "4b", 0.25, 0.0763, 0.8119], ["Se", "4b", 0.25, 0.4312, 0.7342], ["Se", "8c", 0.0605, 0.2828, 0.1435]], "relaxed_in": "r²SCAN+rVV10", "starting_structure": "a measured one from the Crystallography Open Database"}, "ground_state": {"method": "r²SCAN+rVV10", "program": "dft", "energy_above_hull_meV_per_atom": 0, "magnetic_order": "none"}, "notes_on_the_results": {"notes": ["ε∞ is 5.53 and ε₀ is 11.0, and 1/ε∞ − 1/ε₀, as a mean over directions, is 0.0901. The longitudinal polar modes that screen most lie between 9 and 36 meV. One mean stands for them only roughly.", "Electrons, at the zone-boundary point k = (0, 1, 0): the conductivity mass is 0.44, and α uses ⟨√m⟩² = 0.45. Summed over the polar modes, α is 1.64, and with a mean phonon of 20 meV the length √(ħ/2mω) is 20.7 Å. The polaron is bound by 33.1 meV, and its mass is 0.60.", "Holes, at the zone-boundary point k = (0, 1, 0): the conductivity mass is 1.4, and α uses ⟨√m⟩² = 1.6. Summed over the polar modes, α is 3.05, and with a mean phonon of 20 meV the length √(ħ/2mω) is 10.9 Å. The polaron is bound by 63.7 meV, and its mass is 3.2. With the band's anisotropy, the coupling is taken to add to the polaron's mass as α = 3.61 would in a round band. By direction and band, the masses run from about 0.83 to 4.4 or more, so one mass stands for them only roughly. None of these numbers for the holes counts as a value, since in r²SCAN+rVV10 another valley at a point near k = (0.23, 0, 0), or a flat stretch of the band, lies within 0.05 eV of their edge, and the model leaves that out."]}, "run_times": {"this_property": ["r²SCAN+rVV10 finite-difference Γ-point phonons with their ground state (14 atoms, 48 k-points): 3.0 min on 16 vCPUs (AMD EPYC).", "r²SCAN DFPT permittivity and Born charges with their ground state (14 atoms, 48 k-points, further k-points of its own for the field's response): 40 s on 16 vCPUs (AMD EPYC).", "r²SCAN+rVV10 single point with band energies, 3 runs (14 atoms, 32 k-points): from 9 s (bands at 22 k-points) to 17 s (bands at 56 k-points) on 16 vCPUs (AMD EPYC), summing to 38 s.", "r²SCAN+rVV10 single point with band energies (14 atoms, 32 k-points, bands at 15 k-points): 47 s on 4 vCPUs (Intel Xeon).", "Together these used 72 vCPU-minutes."]}}